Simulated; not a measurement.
{"series": "Loss of X from GeX3 as a radical, in the gas", "what_changes": "the ligand X", "about": "These values are gathered from the members' own records, and the series may have further members that aren't given here. A pair of members is compared in the methods that have both. The methods disagree on it if two put it in opposite orders, each by more than any stated margin, and it's otherwise too close to tell if one is within that margin. Signs are counted likewise. A percentage is null where the mean size is within the margin. Agreement between methods doesn't show that they're right.", "quantities": [{"quantity": "the reaction's enthalpy at 298 K, in kJ/mol", "methods_and_checks": ["Single points, in Gaussian bases, on PBE0-D3(BJ) structures, with shared vibrational and spin–orbit terms. CCSD(T) is in a triple-zeta basis, with MP2's correction to quadruple zeta. A member may never have been made. The check that follows covers only the members that are marked as within it. On 36 measured main-group bond enthalpies (nearly all to H, halogens or alkyls, and none of them to Ga or In), ωB97M-V is off by a mean of 10 kJ/mol (3.1%), and passes the marks that were set beforehand."], "members": [{"member": "GeH3 (X = H)", "note": "It's within the check.", "ωB97M-V": 237.7, "PBE0-D3(BJ)": 245.2, "r²SCAN-D4": 260.9, "ωB97M(2)": 242.8, "CCSD(T)": 239.8}, {"member": "GeMe3 (X = Me)", "note": "It's within the check. In PBE0-D3(BJ), GeMe2 keeps 1 stray imaginary mode, of up to 72i cm⁻¹, which pushing the atoms that way didn't remove.", "ωB97M-V": 201.5, "PBE0-D3(BJ)": 212.0, "r²SCAN-D4": 205.4, "ωB97M(2)": 208.2, "CCSD(T)": 199.9}, {"member": "GeEt3 (X = Et)", "note": "It's within the check.", "ωB97M-V": 187.3, "PBE0-D3(BJ)": 194.6, "r²SCAN-D4": 188.2, "ωB97M(2)": 195.3, "CCSD(T)": 190.2}, {"member": "GeF3 (X = F)", "note": "It's within the check.", "ωB97M-V": 272.7, "PBE0-D3(BJ)": 280.7, "r²SCAN-D4": 300.1, "ωB97M(2)": 274.8, "CCSD(T)": 268.6}, {"member": "GeCl3 (X = Cl)", "note": "It's within the check.", "ωB97M-V": 186.0, "PBE0-D3(BJ)": 199.4, "r²SCAN-D4": 208.6, "ωB97M(2)": 184.7, "CCSD(T)": 174.3}, {"member": "GeBr3 (X = Br)", "note": "It's within the check.", "ωB97M-V": 132.3, "PBE0-D3(BJ)": 154.9, "r²SCAN-D4": 163.3, "ωB97M(2)": 139.4, "CCSD(T)": 132.0}, {"member": "GeI3 (X = I)", "note": "It's within the check.", "ωB97M-V": 89.9, "PBE0-D3(BJ)": 114.8, "r²SCAN-D4": 117.6, "ωB97M(2)": 99.6, "CCSD(T)": 92.5}, {"member": "Ge(NMe2)3 (X = NMe2, dimethylamido)", "ωB97M-V": 98.2, "PBE0-D3(BJ)": 104.1, "r²SCAN-D4": 103.0, "ωB97M(2)": 103.8, "CCSD(T)": 100.3}, {"member": "Ge(OH)3 (X = OH, hydroxo)", "ωB97M-V": 195.0, "PBE0-D3(BJ)": 204.0, "r²SCAN-D4": 212.5, "ωB97M(2)": 199.5, "CCSD(T)": 193.2}], "agreement": {"margin": 4.0, "all methods": {"on_each_member's_sign": {"agree": 9, "disagree": 0}, "on_each_pair's_order": {"agree": 30, "disagree": 3, "too_close_to_tell": 3}}, "PBE0-D3(BJ) against ωB97M-V": {"on_each_member's_sign": {"agree": 9, "disagree": 0}, "on_each_pair's_order": {"agree": 34, "disagree": 1, "too_close_to_tell": 1}, "mean_difference": 12.1, "mean_absolute_difference_as_percent_of_the_mean_size": 6.8, "mean_absolute_difference_in_changes_between_members_as_percent_of_their_mean_size": 10.5}, "r²SCAN-D4 against ωB97M-V": {"on_each_member's_sign": {"agree": 9, "disagree": 0}, "on_each_pair's_order": {"agree": 31, "disagree": 2, "too_close_to_tell": 3}, "mean_difference": 17.7, "mean_absolute_difference_as_percent_of_the_mean_size": 9.9, "mean_absolute_difference_in_changes_between_members_as_percent_of_their_mean_size": 18.7}, "ωB97M(2) against ωB97M-V": {"on_each_member's_sign": {"agree": 9, "disagree": 0}, "on_each_pair's_order": {"agree": 35, "disagree": 0, "too_close_to_tell": 1}, "mean_difference": 5.28, "mean_absolute_difference_as_percent_of_the_mean_size": 3.1, "mean_absolute_difference_in_changes_between_members_as_percent_of_their_mean_size": 5.3}, "CCSD(T) against ωB97M-V": {"on_each_member's_sign": {"agree": 9, "disagree": 0}, "on_each_pair's_order": {"agree": 34, "disagree": 0, "too_close_to_tell": 2}, "mean_difference": -1.09, "mean_absolute_difference_as_percent_of_the_mean_size": 1.8, "mean_absolute_difference_in_changes_between_members_as_percent_of_their_mean_size": 6.9}}}, {"quantity": "the length of the bond that breaks, in Å", "methods_and_checks": ["Relaxed in PBE0-D3(BJ), in the DFT code. On 33 measured gas-phase bond lengths, PBE0-D3(BJ) is off by a mean of 0.009 Å (0.5%), and passes the marks that were set beforehand."], "members": [{"member": "GeH3 (X = H)", "PBE0-D3(BJ)": 1.531}, {"member": "GeMe3 (X = Me)", "PBE0-D3(BJ)": 1.962}, {"member": "GeEt3 (X = Et)", "PBE0-D3(BJ)": 1.976}, {"member": "GeF3 (X = F)", "PBE0-D3(BJ)": 1.717}, {"member": "GeCl3 (X = Cl)", "PBE0-D3(BJ)": 2.149}, {"member": "GeBr3 (X = Br)", "PBE0-D3(BJ)": 2.312}, {"member": "GeI3 (X = I)", "PBE0-D3(BJ)": 2.536}, {"member": "Ge(NMe2)3 (X = NMe2, dimethylamido)", "PBE0-D3(BJ)": 1.858}, {"member": "Ge(OH)3 (X = OH, hydroxo)", "PBE0-D3(BJ)": 1.775}]}]}